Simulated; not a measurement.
{"material": "amorphous SiO₂/largely crystalline HfO₂ with an oxide layer of 50% Dy and 50% La", "family": "dipole layers between amorphous silica and largely crystalline hafnia", "design": {"dopant": "La", "codopant": "Dy", "share": 50}, "added_cations_1e14_per_cm2": {"Dy": 3.63, "La": 3.63}, "method": "Learned potentials made this structure. NEP89 quenched the two films, and PET-MAD relaxed them, and then, with every mass set to 25 u, melted the middle of the stack at 5000 K, held it at 3200 K for 4.5 ps, cooled it to 1400 K in 9 ps and then to 100 K, and relaxed it. r²SCAN in our DFT code at 500 eV (PAW, Γ point, dipole correction) then relaxed it for up to 12 steps, towards 0.12 eV/Å. Atoms tagged 0 stayed where the potentials put them, and those tagged 2 moved as one body. The undoped stacks' and crystalline oxides' values were calculated beforehand in our DFT code, with the same PAW files. A threshold shift is the vacuum step of a blank, which is the same stack with a layer of HfO₂, less this stack's. The learned potential is poor for open 4f shells, so it melted Y in place of Dy, and only the DFT relaxation tells the two apart. There Dy is trivalent, with its 4f electrons held in the core, so their levels are left out of the gap.", "check_against_measurements": "This method missed its check: for six elements, differences between mean shifts were 0.32 V off, where 0.25 was allowed and predicting no change gives 0.44. That supports a large change's direction, and not its size. The other quantities are unchecked. Measured with Dy alone, in other stacks: about −0.25 V from a 1 nm cap, of which an unknown share reached the interface (Van Elshocht et al., Journal of Vacuum Science and Technology B 27, 209, 2009).", "limits": "There is no silicon channel, gate metal or fixed charge, and the layer was put at the interface by hand. The potentials have no explicit long-range electrostatics. PET-MAD's energies favour large dipoles more than r²SCAN's do, so it probably exaggerates differences between layers. The slab's free faces can set its gap. The melt's height is fixed by an assumed volume for each oxide, which the added thickness mostly repeats.", "note": "This is one small glass. Its step scatters from glass to glass by 0.6 to 1.2 V, depending on the layer, so only the mean of many is a prediction. A state's shares are as our DFT code divides it among the atoms, and another division would give other shares.", "caution": "Some of these results are doubtful; see the notes after them.", "zero_of_the_shifts": "The blank only adds HfO₂ to HfO₂, which should shift nothing, yet its vacuum step lies 0.26 ± 0.05 V from that of the stack with no layer, for an unknown cause. So the zero of these shifts is unsure by about that much, and those from the blank were mostly more negative than the measured ones.", "threshold_shift_of_all_cells_V": {"mean": -0.479, "standard_error": 0.073, "cells": 128, "mean_from_the_stack_with_no_layer": -0.215}, "r2SCAN": {"vacuum_step_hafnia_less_silica_eV": -2.125, "slab_gap_eV": 4.032, "highest_filled_state_shares": {"O": 0.95, "Si": 0.03, "Hf": 0.0, "La": 0.0, "Dy": 0.01}, "lowest_empty_state_shares": {"O": 0.4, "Si": 0.0, "Hf": 0.6, "La": 0.0, "Dy": 0.0}, "threshold_shift_V": 0.201, "largest_force_left_eV_per_angstrom": 0.568, "dopants": {"Dy": {"effective_coordination_number": 5.37, "oxygen_bond_angstrom": 2.22, "share_of_its_oxygens_on_Si": 0.38, "share_of_its_oxygens_on_Hf": 0.67}, "La": {"effective_coordination_number": 5.79, "oxygen_bond_angstrom": 2.471, "share_of_its_oxygens_on_Si": 0.62, "share_of_its_oxygens_on_Hf": 0.52}}, "Si_O_Si_bridges": 42, "oxygens_on_one_Si": 13, "O_O_bonds": 0}, "structure_from_the_learned_potentials": {"cell_angstrom": [10.5, 10.5, 29.0], "elements": "O O O O O Si O Si O O O O Si O Si O Si O Si O O O O Si O Si Si Si O Si O O O Si O Si Si O Si Si O O Si O O Si O Si O O O O O O O Si Si O O O O Si O O O O O O Si O O Si O O O O Hf O Hf Hf Hf Hf O O O O O O O Hf O O O O O O Hf O Hf Hf O O O O O O Hf O O O O Hf O Hf O O O Hf O Hf O O O O Hf O O O O O Hf Hf Hf O O Hf Hf O O Hf O Hf Hf Hf O La O O Dy O O O O O La Dy O O O La La Dy Dy O", "tags": "11101000101010011001111111101001000111111101001000110011101000000100001011211122222121222121112122121111212211212121222222112212221211111211211211111111111111111111", "positions_angstrom": [[4.452, 1.281, 10.533], [1.111, 0.048, 13.497], [2.713, 7.829, 9.79], [7.817, 4.798, 7.844], [6.076, 5.446, 11.286], [1.522, 1.25, 6.093], [5.402, 3.393, 7.587], [4.64, 0.647, 6.224], [2.677, 0.823, 15.366], [2.52, 8.545, 5.273], [3.754, 4.67, 12.25], [1.077, 5.396, 6.574], [4.425, 0.28, 9.27], [9.558, 6.74, 7.805], [8.636, 4.002, 6.688], [9.415, 1.056, 9.159], [0.182, 9.45, 12.629], [3.071, 0.876, 5.979], [10.462, 2.067, 8.447], [9.493, 9.064, 13.729], [5.946, 0.02, 12.141], [7.674, 6.769, 9.697], [1.953, 4.325, 14.096], [7.146, 6.671, 11.229], [8.482, 1.725, 11.669], [6.38, 9.505, 10.929], [3.442, 5.0, 13.854], [1.106, 8.886, 5.991], [5.669, 3.022, 11.55], [4.436, 5.568, 5.592], [0.708, 10.421, 5.53], [0.573, 2.958, 9.697], [4.964, 9.688, 5.591], [10.241, 6.297, 6.386], [1.336, 2.779, 5.488], [2.7, 0.283, 13.791], [5.14, 1.495, 12.089], [7.838, 9.944, 10.438], [0.302, 4.465, 13.78], [8.986, 0.576, 10.654], [4.213, 4.476, 9.673], [9.434, 4.951, 9.891], [2.011, 4.146, 6.12], [10.211, 10.255, 11.33], [1.316, 8.785, 7.617], [4.153, 4.334, 8.072], [1.516, 5.363, 10.533], [5.995, 3.208, 6.063], [0.04, 7.7, 5.608], [4.352, 5.691, 7.213], [8.184, 6.334, 12.407], [6.364, 8.033, 11.585], [7.597, 3.036, 5.957], [9.241, 5.176, 5.718], [2.911, 10.303, 9.031], [0.325, 4.347, 10.528], [4.894, 4.364, 11.123], [9.753, 3.099, 7.429], [9.369, 7.626, 16.217], [5.626, 4.54, 5.198], [3.855, 8.33, 7.512], [4.02, 8.399, 5.882], [4.667, 7.1, 5.146], [5.421, 1.825, 5.459], [1.115, 1.322, 7.638], [5.348, 9.516, 9.721], [2.792, 3.655, 7.473], [5.012, 0.698, 7.809], [2.661, 8.774, 8.534], [3.067, 4.83, 5.078], [10.468, 4.081, 12.147], [8.626, 5.834, 8.774], [4.616, 4.406, 14.869], [5.704, 5.605, 20.313], [2.254, 1.979, 23.92], [5.749, 3.13, 19.449], [4.112, 9.66, 19.807], [8.964, 8.66, 19.218], [7.504, 8.377, 23.494], [2.252, 5.791, 22.398], [0.503, 8.378, 23.496], [0.504, 3.127, 23.496], [7.504, 6.904, 22.106], [7.171, 3.093, 16.854], [0.503, 9.629, 21.911], [7.493, 5.406, 14.948], [0.504, 1.656, 22.106], [5.754, 7.232, 23.92], [0.504, 4.378, 21.913], [5.476, 6.815, 18.706], [9.251, 9.671, 23.867], [6.133, 8.608, 19.232], [4.066, 0.254, 18.177], [2.253, 5.455, 20.234], [9.252, 1.979, 23.919], [7.255, 5.572, 18.178], [4.004, 8.377, 23.497], [7.502, 1.654, 22.105], [8.593, 7.112, 14.353], [5.753, 5.79, 22.398], [10.319, 5.972, 14.1], [4.207, 2.702, 17.218], [3.958, 5.361, 18.248], [0.598, 5.363, 18.087], [2.253, 7.23, 23.922], [9.357, 0.403, 20.341], [5.752, 0.541, 22.395], [9.253, 7.23, 23.921], [5.72, 0.432, 20.241], [0.74, 10.409, 17.911], [4.001, 4.377, 21.914], [0.376, 9.642, 19.718], [7.503, 9.628, 21.91], [8.949, 2.058, 17.309], [4.001, 9.627, 21.912], [2.361, 7.732, 16.581], [2.251, 9.672, 23.87], [2.252, 0.542, 22.396], [0.504, 6.905, 22.107], [9.253, 0.542, 22.394], [5.753, 1.981, 23.92], [5.752, 4.422, 23.872], [0.325, 2.697, 17.773], [9.226, 5.492, 20.202], [7.503, 3.126, 23.496], [4.003, 1.655, 22.107], [8.949, 3.109, 19.293], [4.003, 6.903, 22.11], [7.501, 4.378, 21.913], [2.25, 4.422, 23.873], [6.265, 4.873, 16.276], [9.254, 5.791, 22.397], [7.605, 9.966, 19.794], [0.989, 8.142, 12.348], [7.621, 0.834, 18.312], [5.667, 1.52, 18.006], [3.859, 4.124, 19.812], [9.253, 4.42, 23.869], [2.259, 10.485, 20.218], [7.454, 4.285, 19.813], [5.754, 9.672, 23.869], [0.411, 3.999, 19.51], [2.229, 6.655, 18.253], [4.003, 3.126, 23.497], [6.921, 8.344, 14.585], [8.026, 3.617, 12.808], [3.483, 9.413, 13.626], [3.704, 7.811, 19.166], [9.357, 6.781, 18.286], [5.833, 0.675, 16.111], [2.273, 2.938, 19.535], [3.662, 1.437, 13.022], [6.104, 1.932, 13.587], [5.534, 6.716, 16.698], [7.484, 0.056, 14.43], [2.47, 6.908, 11.592], [9.756, 3.417, 14.434], [0.835, 7.815, 19.073], [9.203, 0.663, 15.963], [4.469, 8.203, 15.223], [0.473, 9.266, 15.91], [2.23, 1.561, 17.74], [4.531, 2.113, 15.113], [3.451, 6.597, 13.836]]}, "structure_after_r2SCAN": {"cell_angstrom": [10.5, 10.5, 29.0], "elements": "O O O O O Si O Si O O O O Si O Si O Si O Si O O O O Si O Si Si Si O Si O O O Si O Si Si O Si Si O O Si O O Si O Si O O O O O O O Si Si O O O O Si O O O O O O Si O O Si O O O O Hf O Hf Hf Hf Hf O O O O O O O Hf O O O O O O Hf O Hf Hf O O O O O O Hf O O O O Hf O Hf O O O Hf O Hf O O O O Hf O O O O O Hf Hf Hf O O Hf Hf O O Hf O Hf Hf Hf O La O O Dy O O O O O La Dy O O O La La Dy Dy O", "tags": "11101000101010011001111111101001000111111101001000110011101000000100001011211122222121222121112122121111212211212121222222112212221211111211211211111111111111111111", "positions_angstrom": [[4.44, 1.313, 10.436], [1.218, -0.122, 13.114], [2.698, 7.79, 9.752], [7.817, 4.798, 7.844], [5.945, 5.487, 11.332], [1.522, 1.25, 6.093], [5.402, 3.393, 7.587], [4.64, 0.647, 6.224], [2.858, 0.34, 15.054], [2.52, 8.545, 5.273], [3.827, 4.224, 12.223], [1.077, 5.396, 6.574], [4.391, 0.271, 9.226], [9.558, 6.74, 7.805], [8.636, 4.002, 6.688], [9.349, 1.105, 9.116], [0.233, 9.277, 12.317], [3.071, 0.876, 5.979], [10.462, 2.067, 8.447], [9.493, 8.915, 13.357], [6.025, 0.03, 11.968], [7.562, 6.724, 9.594], [1.97, 4.182, 14.041], [7.074, 6.643, 11.128], [8.572, 1.414, 11.759], [6.387, 9.464, 10.79], [3.48, 4.786, 13.738], [1.106, 8.886, 5.991], [5.891, 2.974, 11.194], [4.436, 5.568, 5.592], [0.708, 10.421, 5.53], [0.572, 2.944, 9.702], [4.964, 9.688, 5.591], [10.241, 6.297, 6.386], [1.336, 2.779, 5.488], [2.821, 0.002, 13.424], [5.226, 1.497, 11.911], [7.841, 9.843, 10.249], [0.33, 4.29, 13.778], [9.014, 0.43, 10.547], [4.181, 4.51, 9.658], [9.454, 4.96, 9.916], [2.011, 4.146, 6.12], [10.288, 10.016, 10.978], [1.316, 8.785, 7.617], [4.153, 4.334, 8.072], [1.538, 5.269, 10.758], [5.995, 3.208, 6.063], [0.04, 7.7, 5.608], [4.352, 5.691, 7.213], [8.245, 6.251, 12.142], [6.357, 8.025, 11.502], [7.597, 3.036, 5.957], [9.241, 5.176, 5.718], [2.875, 10.301, 9.038], [0.328, 4.295, 10.587], [4.932, 4.268, 11.046], [9.753, 3.099, 7.429], [9.438, 7.471, 15.86], [5.626, 4.54, 5.198], [3.855, 8.33, 7.512], [4.02, 8.399, 5.882], [4.667, 7.1, 5.146], [5.421, 1.825, 5.459], [1.115, 1.322, 7.638], [5.283, 9.482, 9.658], [2.792, 3.655, 7.473], [5.012, 0.698, 7.809], [2.661, 8.774, 8.534], [3.067, 4.83, 5.078], [10.412, 3.828, 12.178], [8.626, 5.834, 8.774], [4.583, 4.152, 14.786], [6.024, 5.204, 19.751], [2.583, 1.575, 23.332], [6.122, 2.739, 18.986], [4.478, 9.253, 19.238], [9.26, 8.239, 18.783], [7.833, 7.973, 22.905], [2.581, 5.386, 21.81], [0.833, 7.974, 22.908], [0.833, 2.722, 22.907], [7.833, 6.5, 21.517], [7.17, 2.778, 16.288], [0.832, 9.224, 21.323], [7.492, 5.164, 14.458], [0.833, 1.251, 21.518], [6.084, 6.828, 23.331], [0.833, 3.974, 21.325], [5.79, 6.505, 18.239], [9.581, 9.267, 23.278], [6.425, 8.273, 18.791], [4.448, -0.26, 17.572], [2.59, 5.047, 19.604], [9.582, 1.575, 23.331], [7.533, 5.264, 17.646], [4.333, 7.972, 22.908], [7.832, 1.25, 21.517], [8.577, 6.991, 14.074], [6.082, 5.386, 21.809], [10.294, 5.771, 13.981], [4.326, 2.338, 17.135], [4.344, 4.992, 17.639], [0.906, 4.976, 17.478], [2.582, 6.826, 23.334], [9.686, 0.053, 19.76], [6.082, 0.137, 21.807], [9.582, 6.826, 23.333], [6.052, 0.107, 19.643], [0.957, 9.933, 17.422], [4.33, 3.972, 21.326], [0.642, 9.165, 19.196], [7.832, 9.223, 21.321], [9.387, 2.065, 16.454], [4.331, 9.222, 21.324], [2.586, 7.478, 16.161], [2.58, 9.268, 23.282], [2.582, 0.137, 21.808], [0.833, 6.5, 21.518], [9.583, 0.138, 21.806], [6.082, 1.577, 23.332], [6.082, 4.018, 23.284], [0.744, 2.289, 17.238], [9.564, 5.083, 19.656], [7.832, 2.722, 22.908], [4.333, 1.25, 21.518], [9.234, 2.865, 18.475], [4.332, 6.499, 21.521], [7.83, 3.973, 21.324], [2.58, 4.017, 23.284], [6.342, 4.631, 15.886], [9.583, 5.387, 21.808], [7.954, 9.668, 19.165], [0.992, 7.919, 12.261], [7.931, 0.484, 17.658], [6.036, 1.162, 17.545], [4.182, 3.648, 19.13], [9.582, 4.016, 23.281], [2.581, 10.135, 19.582], [7.76, 3.932, 19.235], [6.083, 9.268, 23.281], [0.735, 3.634, 18.935], [2.533, 6.259, 17.728], [4.333, 2.722, 22.909], [7.003, 8.255, 14.286], [7.972, 3.58, 12.548], [3.537, 9.108, 13.139], [3.994, 7.414, 18.672], [9.656, 6.397, 17.764], [5.912, 0.371, 15.587], [2.501, 2.53, 19.18], [3.745, 1.259, 12.833], [6.097, 2.023, 13.338], [5.797, 6.58, 16.247], [7.648, -0.021, 14.035], [2.635, 6.889, 11.579], [9.894, 3.253, 14.665], [1.115, 7.335, 18.617], [9.512, 0.448, 15.417], [4.655, 8.225, 15.004], [0.668, 8.953, 15.408], [2.503, 0.983, 17.574], [4.546, 1.882, 14.906], [3.652, 6.367, 13.639]]}, "notes_on_the_results": {"known_limit": "Where our DFT code holds a lanthanide's 4f shell in the core, it uses pslibrary's PAW files with an added f projector. That projector was set by agreement with VASP, so a repeat in VASP isn't wholly independent. "}, "run_times": ["melt and quench of 2 cells with the learned potential PET-MAD, 64 runs (164 atoms): 2,774 to 5,912 s each on 4 vCPUs (AMD EPYC, Intel Xeon).", "r²SCAN relaxation in our DFT code, 128 runs (164 atoms): 111 to 2,070 s each on 16 vCPUs (AMD EPYC, Intel Xeon).", "HSE06 single point in our DFT code, 4 runs (164 atoms): 469 to 1,177 s each on 16 vCPUs (AMD EPYC, Intel Xeon)."]}